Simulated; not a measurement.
{"formula": "Pb2(PO4)I", "space_group": "P2_1/c", "property": "infrared spectrum", "method": {"name": "r²SCAN, from the harmonic vibrations at Γ and the Born charges", "program": "dft", "known_error": "In our tests of r²SCAN on 200 measured infrared and Raman lines of 41 crystals, half of the frequencies were within 1.6% and nine in ten within 7%, soft ones worst, but no intensity was compared with a measurement."}, "notes": ["By symmetry, the optical modes are 24Ag + 24Bg, seen in Raman spectra alone; and 23Au + 22Bu, seen in infrared spectra alone.", "Only a few kinds of bond are examined in naming a mode's motion, so it may also stretch others.", "The lines are at their harmonic, transverse frequencies. Stability away from Γ wasn't calculated. Intensities are areas, averaged over directions and for a mole of the formula as it's written. A relative one has the largest as 100, and is null where symmetry forbids the line. Brackets give the direction of the field that is absorbed. Only the main shares of the kinetic energy are given.", "The values leave out spin–orbit coupling.", "The remaining notes are on the crystal's structure and ground state.", "The gap in r²SCAN is typically 20 to 30% too narrow, by our tests.", "With spin–orbit coupling a gap in r²SCAN is usually too narrow, so it needn't be nearer the real one than the gap without."], "caution": "Some of these results are doubtful; see the notes after them.", "values": {"infrared_active_lines": 45, "strongest_line_cm-1": 964, "its_intensity_km_per_mol": 1186, "total_intensity_km_per_mol": 5989, "highest_polar_longitudinal_frequency_cm-1": 1088, "lines": [{"frequency_cm-1": 32, "symmetry": "Au (∥ b)", "relative_intensity": 0, "raman_active": false, "kinetic_energy": "I 85%"}, {"frequency_cm-1": 33, "symmetry": "Ag", "relative_intensity": null, "raman_active": true, "kinetic_energy": "I 95%"}, {"frequency_cm-1": 35, "symmetry": "Au (∥ b)", "relative_intensity": 3, "raman_active": false, "kinetic_energy": "I 71%, Pb 22%"}, {"frequency_cm-1": 35, "symmetry": "Bg", "relative_intensity": null, "raman_active": true, "kinetic_energy": "Pb 82%"}, {"frequency_cm-1": 37, "symmetry": "Bu (⊥ b)", "relative_intensity": 0, "raman_active": false, "kinetic_energy": "Pb 70%, I 25%"}, {"frequency_cm-1": 39, "symmetry": "Bg", "relative_intensity": null, "raman_active": true, "kinetic_energy": "Pb 81%"}, {"frequency_cm-1": 42, "symmetry": "Ag", "relative_intensity": null, "raman_active": true, "kinetic_energy": "Pb 90%"}, {"frequency_cm-1": 43, "symmetry": "Bu (⊥ b)", "relative_intensity": 8, "raman_active": false, "kinetic_energy": "Pb 49%, I 44%"}, {"frequency_cm-1": 47, "symmetry": "Ag", "relative_intensity": null, "raman_active": true, "kinetic_energy": "Pb 94%"}, {"frequency_cm-1": 48, "symmetry": "Bu (⊥ b)", "relative_intensity": 0, "raman_active": false, "kinetic_energy": "Pb 86%"}, {"frequency_cm-1": 51, "symmetry": "Bg", "relative_intensity": null, "raman_active": true, "kinetic_energy": "Pb 68%, I 27%"}, {"frequency_cm-1": 51, "symmetry": "Ag", "relative_intensity": null, "raman_active": true, "kinetic_energy": "Pb 98%"}, {"frequency_cm-1": 51, "symmetry": "Au (∥ b)", "relative_intensity": 0, "raman_active": false, "kinetic_energy": "Pb 92%"}, {"frequency_cm-1": 52, "symmetry": "Bu (⊥ b)", "relative_intensity": 0, "raman_active": false, "kinetic_energy": "I 70%, Pb 28%"}, {"frequency_cm-1": 52, "symmetry": "Bg", "relative_intensity": null, "raman_active": true, "kinetic_energy": "I 90%"}, {"frequency_cm-1": 53, "symmetry": "Au (∥ b)", "relative_intensity": 0, "raman_active": false, "kinetic_energy": "Pb 89%"}, {"frequency_cm-1": 54, "symmetry": "Ag", "relative_intensity": null, "raman_active": true, "kinetic_energy": "Pb 91%"}, {"frequency_cm-1": 57, "symmetry": "Ag", "relative_intensity": null, "raman_active": true, "kinetic_energy": "I 77%, Pb 22%"}, {"frequency_cm-1": 58, "symmetry": "Bg", "relative_intensity": null, "raman_active": true, "kinetic_energy": "Pb 57%, I 41%"}, {"frequency_cm-1": 62, "symmetry": "Au (∥ b)", "relative_intensity": 3, "raman_active": false, "kinetic_energy": "Pb 49%, I 45%"}, {"frequency_cm-1": 63, "symmetry": "Bu (⊥ b)", "relative_intensity": 0, "raman_active": false, "kinetic_energy": "Pb 78%, I 17%"}, {"frequency_cm-1": 65, "symmetry": "Bg", "relative_intensity": null, "raman_active": true, "kinetic_energy": "Pb 66%, I 30%"}, {"frequency_cm-1": 67, "symmetry": "Ag", "relative_intensity": null, "raman_active": true, "kinetic_energy": "Pb 73%, I 22%"}, {"frequency_cm-1": 68, "symmetry": "Au (∥ b)", "relative_intensity": 3, "raman_active": false, "kinetic_energy": "Pb 61%, I 34%"}, {"frequency_cm-1": 72, "symmetry": "Ag", "relative_intensity": null, "raman_active": true, "kinetic_energy": "I 81%, Pb 16%"}, {"frequency_cm-1": 73, "symmetry": "Bg", "relative_intensity": null, "raman_active": true, "kinetic_energy": "Pb 51%, I 41%"}, {"frequency_cm-1": 74, "symmetry": "Bu (⊥ b)", "relative_intensity": 9, "raman_active": false, "kinetic_energy": "I 71%, Pb 25%"}, {"frequency_cm-1": 81, "symmetry": "Bg", "relative_intensity": null, "raman_active": true, "kinetic_energy": "Pb 50%, I 44%"}, {"frequency_cm-1": 81, "symmetry": "Bu (⊥ b)", "relative_intensity": 0, "raman_active": false, "kinetic_energy": "Pb 93%"}, {"frequency_cm-1": 82, "symmetry": "Au (∥ b)", "relative_intensity": 0, "raman_active": false, "kinetic_energy": "Pb 79%, I 16%"}, {"frequency_cm-1": 93, "symmetry": "Ag", "relative_intensity": null, "raman_active": true, "kinetic_energy": "Pb 66%, O 26%"}, {"frequency_cm-1": 96, "symmetry": "Au (∥ b)", "relative_intensity": 0, "raman_active": false, "kinetic_energy": "Pb 58%, O 28%"}, {"frequency_cm-1": 103, "symmetry": "Au (∥ b)", "relative_intensity": 0, "raman_active": false, "kinetic_energy": "O 50%, Pb 31%"}, {"frequency_cm-1": 104, "symmetry": "Bg", "relative_intensity": null, "raman_active": true, "kinetic_energy": "O 57%, Pb 25%, P 16%"}, {"frequency_cm-1": 110, "symmetry": "Bg", "relative_intensity": null, "raman_active": true, "kinetic_energy": "Pb 83%"}, {"frequency_cm-1": 113, "symmetry": "Bu (⊥ b)", "relative_intensity": 20, "raman_active": false, "kinetic_energy": "O 63%, P 15%", "motion": "shifts PO₄ groups"}, {"frequency_cm-1": 118, "symmetry": "Ag", "relative_intensity": null, "raman_active": true, "kinetic_energy": "O 63%, Pb 22%"}, {"frequency_cm-1": 124, "symmetry": "Au (∥ b)", "relative_intensity": 27, "raman_active": false, "kinetic_energy": "O 69%, P 17%", "motion": "shifts PO₄ groups"}, {"frequency_cm-1": 129, "symmetry": "Bu (⊥ b)", "relative_intensity": 16, "raman_active": false, "kinetic_energy": "O 70%, P 16%"}, {"frequency_cm-1": 138, "symmetry": "Bg", "relative_intensity": null, "raman_active": true, "kinetic_energy": "O 80%", "motion": "turns PO₄ groups"}, {"frequency_cm-1": 140, "symmetry": "Ag", "relative_intensity": null, "raman_active": true, "kinetic_energy": "O 81%, P 15%", "motion": "stretches Pb–O"}, {"frequency_cm-1": 148, "symmetry": "Ag", "relative_intensity": null, "raman_active": true, "kinetic_energy": "O 83%", "motion": "turns PO₄ groups"}, {"frequency_cm-1": 156, "symmetry": "Au (∥ b)", "relative_intensity": 4, "raman_active": false, "kinetic_energy": "O 81%", "motion": "turns PO₄ groups"}, {"frequency_cm-1": 169, "symmetry": "Ag", "relative_intensity": null, "raman_active": true, "kinetic_energy": "O 74%, P 16%"}, {"frequency_cm-1": 175, "symmetry": "Bg", "relative_intensity": null, "raman_active": true, "kinetic_energy": "O 75%, P 21%", "motion": "shifts PO₄ groups"}, {"frequency_cm-1": 177, "symmetry": "Bu (⊥ b)", "relative_intensity": 1, "raman_active": false, "kinetic_energy": "O 86%", "motion": "turns PO₄ groups"}, {"frequency_cm-1": 177, "symmetry": "Au (∥ b)", "relative_intensity": 0, "raman_active": false, "kinetic_energy": "O 75%"}, {"frequency_cm-1": 186, "symmetry": "Au (∥ b)", "relative_intensity": 7, "raman_active": false, "kinetic_energy": "O 90%", "motion": "turns PO₄ groups"}, {"frequency_cm-1": 187, "symmetry": "Ag", "relative_intensity": null, "raman_active": true, "kinetic_energy": "O 78%, P 20%", "motion": "shifts PO₄ groups"}, {"frequency_cm-1": 194, "symmetry": "Bg", "relative_intensity": null, "raman_active": true, "kinetic_energy": "O 75%, P 16%"}, {"frequency_cm-1": 196, "symmetry": "Bu (⊥ b)", "relative_intensity": 4, "raman_active": false, "kinetic_energy": "O 85%", "motion": "turns PO₄ groups"}, {"frequency_cm-1": 201, "symmetry": "Au (∥ b)", "relative_intensity": 4, "raman_active": false, "kinetic_energy": "O 79%", "motion": "stretches Pb–O"}, {"frequency_cm-1": 207, "symmetry": "Ag", "relative_intensity": null, "raman_active": true, "kinetic_energy": "O 84%", "motion": "turns PO₄ groups"}, {"frequency_cm-1": 222, "symmetry": "Bu (⊥ b)", "relative_intensity": 20, "raman_active": false, "kinetic_energy": "O 81%", "motion": "turns PO₄ groups"}, {"frequency_cm-1": 223, "symmetry": "Bg", "relative_intensity": null, "raman_active": true, "kinetic_energy": "O 87%", "motion": "turns PO₄ groups"}, {"frequency_cm-1": 228, "symmetry": "Bu (⊥ b)", "relative_intensity": 0, "raman_active": false, "kinetic_energy": "O 74%, P 22%", "motion": "shifts PO₄ groups"}, {"frequency_cm-1": 236, "symmetry": "Bg", "relative_intensity": null, "raman_active": true, "kinetic_energy": "O 78%, P 18%", "motion": "stretches Pb–O"}, {"frequency_cm-1": 383, "symmetry": "Ag", "relative_intensity": null, "raman_active": true, "kinetic_energy": "O 99%", "motion": "bends PO₄ groups"}, {"frequency_cm-1": 385, "symmetry": "Bg", "relative_intensity": null, "raman_active": true, "kinetic_energy": "O 99%", "motion": "bends PO₄ groups"}, {"frequency_cm-1": 389, "symmetry": "Bu (⊥ b)", "relative_intensity": 0, "raman_active": false, "kinetic_energy": "O 99%", "motion": "bends PO₄ groups"}, {"frequency_cm-1": 405, "symmetry": "Bu (⊥ b)", "relative_intensity": 0, "raman_active": false, "kinetic_energy": "O 99%", "motion": "bends PO₄ groups"}, {"frequency_cm-1": 405, "symmetry": "Bg", "relative_intensity": null, "raman_active": true, "kinetic_energy": "O 99%", "motion": "bends PO₄ groups"}, {"frequency_cm-1": 414, "symmetry": "Au (∥ b)", "relative_intensity": 0, "raman_active": false, "kinetic_energy": "O 99%", "motion": "bends PO₄ groups"}, {"frequency_cm-1": 426, "symmetry": "Ag", "relative_intensity": null, "raman_active": true, "kinetic_energy": "O 99%", "motion": "bends PO₄ groups"}, {"frequency_cm-1": 441, "symmetry": "Au (∥ b)", "relative_intensity": 0, "raman_active": false, "kinetic_energy": "O 98%", "motion": "bends PO₄ groups"}, {"frequency_cm-1": 519, "symmetry": "Bu (⊥ b)", "relative_intensity": 17, "raman_active": false, "kinetic_energy": "O 73%, P 27%", "motion": "bends PO₄ groups"}, {"frequency_cm-1": 521, "symmetry": "Au (∥ b)", "relative_intensity": 2, "raman_active": false, "kinetic_energy": "O 73%, P 27%", "motion": "bends PO₄ groups"}, {"frequency_cm-1": 540, "symmetry": "Bg", "relative_intensity": null, "raman_active": true, "kinetic_energy": "O 76%, P 24%", "motion": "bends PO₄ groups"}, {"frequency_cm-1": 541, "symmetry": "Ag", "relative_intensity": null, "raman_active": true, "kinetic_energy": "O 75%, P 25%", "motion": "bends PO₄ groups"}, {"frequency_cm-1": 542, "symmetry": "Au (∥ b)", "relative_intensity": 0, "raman_active": false, "kinetic_energy": "O 74%, P 25%", "motion": "bends PO₄ groups"}, {"frequency_cm-1": 544, "symmetry": "Ag", "relative_intensity": null, "raman_active": true, "kinetic_energy": "O 77%, P 22%", "motion": "bends PO₄ groups"}, {"frequency_cm-1": 545, "symmetry": "Bu (⊥ b)", "relative_intensity": 18, "raman_active": false, "kinetic_energy": "O 77%, P 22%", "motion": "bends PO₄ groups"}, {"frequency_cm-1": 551, "symmetry": "Bg", "relative_intensity": null, "raman_active": true, "kinetic_energy": "O 79%, P 20%", "motion": "bends PO₄ groups"}, {"frequency_cm-1": 568, "symmetry": "Ag", "relative_intensity": null, "raman_active": true, "kinetic_energy": "O 72%, P 28%", "motion": "bends PO₄ groups"}, {"frequency_cm-1": 572, "symmetry": "Au (∥ b)", "relative_intensity": 25, "raman_active": false, "kinetic_energy": "O 71%, P 29%", "motion": "bends PO₄ groups"}, {"frequency_cm-1": 585, "symmetry": "Bu (⊥ b)", "relative_intensity": 0, "raman_active": false, "kinetic_energy": "O 80%, P 20%", "motion": "bends PO₄ groups"}, {"frequency_cm-1": 589, "symmetry": "Bg", "relative_intensity": null, "raman_active": true, "kinetic_energy": "O 76%, P 24%", "motion": "bends PO₄ groups"}, {"frequency_cm-1": 927, "symmetry": "Au (∥ b)", "relative_intensity": 0, "raman_active": false, "kinetic_energy": "O 98%", "motion": "stretches P–O symmetrically"}, {"frequency_cm-1": 927, "symmetry": "Bg", "relative_intensity": null, "raman_active": true, "kinetic_energy": "O 96%", "motion": "stretches P–O symmetrically"}, {"frequency_cm-1": 928, "symmetry": "Bu (⊥ b)", "relative_intensity": 5, "raman_active": false, "kinetic_energy": "O 96%", "motion": "stretches P–O symmetrically"}, {"frequency_cm-1": 932, "symmetry": "Ag", "relative_intensity": null, "raman_active": true, "kinetic_energy": "O 96%", "motion": "stretches P–O"}, {"frequency_cm-1": 962, "symmetry": "Bg", "relative_intensity": null, "raman_active": true, "kinetic_energy": "O 59%, P 41%", "motion": "stretches P–O antisymmetrically"}, {"frequency_cm-1": 963, "symmetry": "Au (∥ b)", "relative_intensity": 15, "raman_active": false, "kinetic_energy": "O 57%, P 43%", "motion": "stretches P–O antisymmetrically"}, {"frequency_cm-1": 964, "symmetry": "Bu (⊥ b)", "relative_intensity": 100, "raman_active": false, "kinetic_energy": "O 57%, P 43%", "motion": "stretches P–O antisymmetrically"}, {"frequency_cm-1": 966, "symmetry": "Ag", "relative_intensity": null, "raman_active": true, "kinetic_energy": "O 61%, P 39%", "motion": "stretches P–O antisymmetrically"}, {"frequency_cm-1": 976, "symmetry": "Ag", "relative_intensity": null, "raman_active": true, "kinetic_energy": "O 55%, P 45%", "motion": "stretches P–O antisymmetrically"}, {"frequency_cm-1": 989, "symmetry": "Au (∥ b)", "relative_intensity": 1, "raman_active": false, "kinetic_energy": "O 59%, P 41%", "motion": "stretches P–O antisymmetrically"}, {"frequency_cm-1": 989, "symmetry": "Bu (⊥ b)", "relative_intensity": 96, "raman_active": false, "kinetic_energy": "O 59%, P 41%", "motion": "stretches P–O antisymmetrically"}, {"frequency_cm-1": 1015, "symmetry": "Bg", "relative_intensity": null, "raman_active": true, "kinetic_energy": "O 57%, P 43%", "motion": "stretches P–O antisymmetrically"}, {"frequency_cm-1": 1035, "symmetry": "Au (∥ b)", "relative_intensity": 87, "raman_active": false, "kinetic_energy": "O 59%, P 41%", "motion": "stretches P–O antisymmetrically"}, {"frequency_cm-1": 1045, "symmetry": "Ag", "relative_intensity": null, "raman_active": true, "kinetic_energy": "O 59%, P 41%", "motion": "stretches P–O antisymmetrically"}, {"frequency_cm-1": 1045, "symmetry": "Bg", "relative_intensity": null, "raman_active": true, "kinetic_energy": "O 58%, P 42%", "motion": "stretches P–O antisymmetrically"}, {"frequency_cm-1": 1085, "symmetry": "Bu (⊥ b)", "relative_intensity": 3, "raman_active": false, "kinetic_energy": "O 56%, P 44%", "motion": "stretches P–O antisymmetrically"}]}, "structure": {"cell": {"a": 9.169, "b": 8.771, "c": 8.648, "beta": 111.19}, "sites": [["Pb", "4e", 0.1522, 0.2029, 0.0441], ["Pb", "4e", 0.2694, 0.6752, 0.975], ["P", "4e", 0.0401, 0.5496, 0.2307], ["O", "4e", 0.0825, 0.5969, 0.4144], ["O", "4e", 0.0926, 0.1153, 0.7268], ["O", "4e", 0.1137, 0.6664, 0.1463], ["O", "4e", 0.1402, 0.0618, 0.3594], ["I", "4e", 0.4991, 0.0621, 0.7513]], "relaxed_in": "r²SCAN", "starting_structure": "a calculated one from the Materials Project"}, "ground_state": {"method": "r²SCAN", "program": "dft", "energy_above_hull_meV_per_atom": 0, "magnetic_order": "none"}, "notes_on_the_results": {"notes": ["The second strongest line, at 989 cm⁻¹, is 96% as strong as the strongest, so a small error could make them change places.", "The Born charges, as means over directions and each element's atoms, are 3.53 for Pb, 3.72 for P, −2.29 for O and −1.63 for I. A line's dipole needn't follow from the mean Born charges, since their principal values run from −3.38 to −1.24 for O and from −2.36 to −1.16 for I.", "The remaining notes are on the crystal's structure and ground state.", "The ground state's band edges weren't searched for again with spin–orbit coupling, so its gap with that may be too wide."]}, "run_times": {"this_property": ["r²SCAN DFPT Γ-point phonons, permittivity and Born charges with their ground state (32 atoms, 16 k-points, further k-points of its own for the field's response): 9 s on one H100 GPU.", "r²SCAN DFPT Γ-point phonons with their ground state (32 atoms, 72 k-points): 11 min on 16 vCPUs (AMD EPYC).", "Together these used 2.9 vCPU-hours and 9 s of an H100."]}}